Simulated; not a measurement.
{"material": "monolayer ZrSe₂ on AuAl₂(111)", "family": "contacts to monolayer semiconductors", "design": {"channel": "ZrSe2", "contact": "AuAl2", "face": null}, "system": "monolayer ZrSe₂ on AuAl₂(111)", "channel": "ZrSe₂", "contact": "AuAl₂", "contact_structure": "fluorite", "contact_face": "(111)", "method": "One unstrained sheet on a slab of the contact, relaxed in r²SCAN+rVV10 by our DFT code, with 0.1 eV of Gaussian smearing, from a structure that the learned potential PET-MAD had chosen and relaxed. The Fermi level and the electrostatic potential are from r²SCAN+rVV10 single points in our DFT code. The work of separation is from r²SCAN+rVV10 single points on the whole and its two parts, in our DFT code. The free sheet's HSE06 band edges, from our DFT code, with corrections for spin–orbit coupling and the k-mesh from r²SCAN+rVV10 in VASP 6.6.1 (our patched build), are placed by the electrostatic potential at the sheet's innermost atoms. The values are the cells' weighted mean. The sheet can shift the work function even of this contact's underside, so that is taken from a single point on each bare slab, with the contact's atoms left in place, in r²SCAN+rVV10 in our DFT code. The change in the vacuum level is counted from that bare underside too, so it includes any change that the sheet makes by moving the contact's top atoms.", "check_against_measurements": {"summary": "Against published spectra of 18 monolayers on clean conductors (such as those of Bruix et al.), hole barriers were 0.20 eV off (root mean square, and 0.64 at worst), and the change from one channel to another 0.13 eV off, while three monolayer transistors' electron barriers (Xing et al. and Liu et al.) were 0.16 to 0.63 eV under the calculated ones. The change from one contact to another is much less sure: in those spectra it was 0.23 eV off, no better than predicting no change (0.20), and in devices, mostly of thicker flakes that were calculated as one sheet, it was 0.34 eV off against 0.42, a gain that rests on one laboratory's series, with only 5 of 14 large calculated changes measured at half their size or more. One more measured contact gave no result, as its relaxation didn't settle. A later comparison, with one spectrum each of MoSSe, WSSe, PtTe₂, phosphorene, arsenene and PbI₂ (such as that of Sakano et al.), was worse: their hole barriers were 0.38 eV off (0.73 for phosphorene), and a change of channel 0.41 eV, against 0.73 for predicting none. Beyond those, only the dichalcogenides of Mo and W, PtSe₂, InSe and GaSe were compared. The other properties, the metallic compounds and most of the other contacts weren't.", "properties": {"electron barrier": {"bar": "missed, with an error of 0.23 eV in a change of contact in spectra, against 0.20 for predicting no change, though it met the bar in devices and, over all the spectra, for a change of channel", "least_change_taken_as_resolved": "0.45 eV"}, "hole barrier": {"bar": "missed, with an error of 0.23 eV in a change of contact in spectra, against 0.20 for predicting no change, though it met the bar in devices and, over all the spectra, for a change of channel", "least_change_taken_as_resolved": "0.45 eV"}}, "failed": {"a barrier's change between two contacts, against spectra": "an error in a change of 0.23 eV, against a bar of 0.40 and 0.20 for predicting no change, though it beat that against devices"}}, "limits": "This is an ideal, clean and static contact to an undoped sheet, unlike a metal that is evaporated straight onto one. The free sheet's edges are moved rigidly, which leaves out the contact's screening of the gap and the mixing of their states. Barriers read from transistors can be far lower. Only pure Fe, Co and Ni have spin, and no charge density wave is looked for, though a contact's free top layer can relax into one. A thin slab's work function and the change in its vacuum level swing with its thickness, and the sheet can settle differently on each slab. Here the two slabs' changes are 0.15 eV apart (3.4% of the work function).", "caution": "Some of these results are doubtful; see the notes after them.", "definitions": "The electron barrier is the sheet's conduction edge less the Fermi level, and the hole barrier the Fermi level less its valence edge. The spacing is between the two facing planes of atoms. The work of separation parts the two without letting either relax.", "free_sheet": {"structure": "1T", "lattice_A": [3.792, 3.792], "ionisation_energy_eV": 6.015, "electron_affinity_eV": 4.972}, "values": {"electron_barrier_eV": null, "hole_barrier_eV": null, "work_function_of_slab_underside_eV": 4.352, "vacuum_level_change_on_adding_sheet_eV": 0.704, "rigid_work_of_separation_J_per_m2": 0.836, "spacing_between_outer_planes_A": 2.39}, "cells": [{"contact_thickness": "9 planes", "contact_strains": [0.0142, 0.0142], "area_A2": 112.09, "weight": 0.5, "values": {"electron_barrier_eV": null, "hole_barrier_eV": null, "work_function_of_slab_underside_eV": 4.251, "vacuum_level_change_on_adding_sheet_eV": 0.778, "rigid_work_of_separation_J_per_m2": 0.905, "spacing_between_outer_planes_A": 2.368}, "largest_force_eV_per_A": 0.01, "structure_from_learned_potential": {"cell_A": [[11.377, 0.0, 0.0], [-5.688, 9.853, 0.0], [0.0, 0.0, 27.762]], "symbols": ["Zr", "Se", "Se", "Zr", "Se", "Se", "Zr", "Se", "Se", "Zr", "Se", "Se", "Zr", "Se", "Se", "Zr", "Se", "Se", "Zr", "Se", "Se", "Zr", "Se", "Se", "Zr", "Se", "Se", "Al", "Al", "Al", "Al", "Al", "Al", "Al", "Au", "Au", "Au", "Au", "Au", "Au", "Au", "Al", "Al", "Al", "Al", "Al", "Al", "Al", "Al", "Al", "Al", "Al", "Al", "Al", "Al", "Au", "Au", "Au", "Au", "Au", "Au", "Au", "Al", "Al", "Al", "Al", "Al", "Al", "Al", "Al", "Al", "Al", "Al", "Al", "Al", "Al", "Au", "Au", "Au", "Au", "Au", "Au", "Au", "Al", "Al", "Al", "Al", "Al", "Al", "Al"], "positions_A": [[1.629, 4.003, 19.154], [1.649, 6.224, 20.693], [3.61, 5.204, 17.513], [-0.294, 7.26, 19.182], [-0.329, 9.484, 20.696], [1.601, 8.427, 17.577], [-2.243, 10.608, 19.154], [-2.188, 12.771, 20.732], [-0.366, 11.699, 17.498], [5.404, 4.049, 19.195], [5.389, 6.24, 20.757], [7.293, 5.136, 17.606], [3.553, 7.364, 19.18], [3.486, 9.562, 20.699], [5.422, 8.493, 17.496], [1.541, 10.646, 19.188], [1.602, 12.798, 20.762], [3.386, 11.77, 17.522], [9.18, 4.053, 19.2], [9.192, 6.241, 20.757], [11.128, 5.079, 17.499], [7.282, 7.318, 19.191], [7.265, 9.531, 20.734], [9.187, 8.296, 17.514], [5.414, 10.656, 19.159], [5.425, 12.82, 20.737], [7.287, 11.704, 17.52], [0.016, -0.056, 15.194], [4.089, 1.439, 15.187], [0.754, 4.214, 15.19], [-2.408, 7.117, 15.163], [8.187, 2.722, 15.17], [4.77, 5.601, 15.163], [1.62, 8.433, 15.086], [3.209, 3.719, 14.404], [7.31, 5.148, 14.531], [4.056, 7.937, 14.38], [6.52, 0.936, 14.379], [-0.026, 6.57, 14.378], [-3.255, 9.414, 14.406], [-0.781, 2.311, 14.406], [1.62, 1.864, 13.643], [5.679, 3.286, 13.674], [2.404, 6.064, 13.656], [-0.823, 8.937, 13.658], [-1.639, 4.665, 13.673], [6.512, 7.494, 13.674], [8.967, 0.442, 13.657], [4.063, 7.976, 11.824], [-3.251, 9.384, 11.824], [-0.813, 2.346, 11.824], [7.314, 5.161, 11.824], [6.501, 0.938, 11.824], [3.251, 3.753, 11.824], [0.0, 6.568, 11.824], [1.625, 1.877, 11.05], [5.688, 3.284, 11.05], [2.438, 6.099, 11.05], [-0.813, 8.914, 11.05], [-1.625, 4.692, 11.05], [6.501, 7.507, 11.05], [8.939, 0.469, 11.05], [0.0, 0.0, 10.173], [4.063, 1.408, 10.173], [0.813, 4.223, 10.173], [-2.438, 7.038, 10.173], [8.126, 2.815, 10.173], [4.876, 5.63, 10.173], [1.625, 8.445, 10.173], [2.438, 6.099, 8.447], [6.501, 7.507, 8.447], [8.939, 0.469, 8.447], [5.688, 3.284, 8.447], [-0.813, 8.914, 8.447], [1.625, 1.877, 8.447], [-1.625, 4.692, 8.447], [0.0, 0.0, 7.56], [4.063, 1.408, 7.56], [0.813, 4.223, 7.56], [-2.438, 7.038, 7.56], [8.126, 2.815, 7.56], [4.876, 5.63, 7.56], [1.625, 8.445, 7.56], [4.063, 7.976, 7.0], [-3.251, 9.384, 7.0], [-0.813, 2.346, 7.0], [7.314, 5.161, 7.0], [6.501, 0.938, 7.0], [3.251, 3.753, 7.0], [0.0, 6.568, 7.0]]}, "structure_after_dft": {"cell_A": [[11.377, 0.0, 0.0], [-5.688, 9.853, 0.0], [0.0, 0.0, 27.762]], "symbols": ["Zr", "Se", "Se", "Zr", "Se", "Se", "Zr", "Se", "Se", "Zr", "Se", "Se", "Zr", "Se", "Se", "Zr", "Se", "Se", "Zr", "Se", "Se", "Zr", "Se", "Se", "Zr", "Se", "Se", "Al", "Al", "Al", "Al", "Al", "Al", "Al", "Au", "Au", "Au", "Au", "Au", "Au", "Au", "Al", "Al", "Al", "Al", "Al", "Al", "Al", "Al", "Al", "Al", "Al", "Al", "Al", "Al", "Au", "Au", "Au", "Au", "Au", "Au", "Au", "Al", "Al", "Al", "Al", "Al", "Al", "Al", "Al", "Al", "Al", "Al", "Al", "Al", "Al", "Au", "Au", "Au", "Au", "Au", "Au", "Au", "Al", "Al", "Al", "Al", "Al", "Al", "Al"], "positions_A": [[1.636, 4.008, 19.142], [1.65, 6.235, 20.65], [3.623, 5.197, 17.487], [-0.31, 7.258, 19.159], [-0.314, 9.482, 20.65], [1.605, 8.426, 17.553], [-2.238, 10.607, 19.144], [-2.182, 12.772, 20.704], [-0.372, 11.707, 17.493], [5.422, 4.066, 19.18], [5.39, 6.245, 20.752], [7.293, 5.141, 17.586], [3.574, 7.349, 19.157], [3.479, 9.558, 20.65], [5.436, 8.497, 17.492], [1.553, 10.668, 19.159], [1.6, 12.794, 20.751], [3.392, 11.787, 17.489], [9.16, 4.059, 19.181], [9.201, 6.237, 20.751], [11.128, 5.073, 17.493], [7.296, 7.299, 19.18], [7.262, 9.531, 20.705], [9.178, 8.293, 17.49], [5.415, 10.661, 19.144], [5.423, 12.826, 20.704], [7.293, 11.709, 17.533], [-0.002, -0.07, 15.16], [4.109, 1.435, 15.157], [0.747, 4.243, 15.157], [-2.426, 7.116, 15.15], [8.184, 2.747, 15.151], [4.784, 5.596, 15.15], [1.617, 8.437, 15.088], [3.215, 3.719, 14.381], [7.306, 5.154, 14.491], [4.047, 7.929, 14.356], [6.532, 0.943, 14.355], [-0.037, 6.588, 14.355], [-3.267, 9.414, 14.381], [-0.783, 2.327, 14.381], [1.618, 1.87, 13.712], [5.684, 3.3, 13.7], [2.395, 6.066, 13.696], [-0.825, 8.951, 13.696], [-1.654, 4.675, 13.7], [6.513, 7.487, 13.7], [8.973, 0.444, 13.696], [4.063, 7.976, 11.806], [-3.251, 9.384, 11.806], [-0.813, 2.346, 11.806], [7.314, 5.161, 11.806], [6.501, 0.938, 11.806], [3.251, 3.753, 11.806], [0.0, 6.568, 11.806], [1.625, 1.877, 11.079], [5.688, 3.284, 11.079], [2.438, 6.099, 11.079], [-0.813, 8.914, 11.079], [-1.625, 4.692, 11.079], [6.501, 7.507, 11.079], [8.939, 0.469, 11.079], [0.0, 0.0, 10.21], [4.063, 1.408, 10.21], [0.813, 4.223, 10.21], [-2.438, 7.038, 10.21], [8.126, 2.815, 10.21], [4.876, 5.63, 10.21], [1.625, 8.445, 10.21], [2.438, 6.099, 8.429], [6.501, 7.507, 8.429], [8.939, 0.469, 8.429], [5.688, 3.284, 8.429], [-0.813, 8.914, 8.429], [1.625, 1.877, 8.429], [-1.625, 4.692, 8.429], [0.0, 0.0, 7.645], [4.063, 1.408, 7.645], [0.813, 4.223, 7.645], [-2.438, 7.038, 7.645], [8.126, 2.815, 7.645], [4.876, 5.63, 7.645], [1.625, 8.445, 7.645], [4.063, 7.976, 6.969], [-3.251, 9.384, 6.969], [-0.813, 2.346, 6.969], [7.314, 5.161, 6.969], [6.501, 0.938, 6.969], [3.251, 3.753, 6.969], [0.0, 6.568, 6.969]]}}, {"contact_thickness": "12 planes", "contact_strains": [0.0142, 0.0142], "area_A2": 112.09, "weight": 0.5, "values": {"electron_barrier_eV": null, "hole_barrier_eV": null, "work_function_of_slab_underside_eV": 4.452, "vacuum_level_change_on_adding_sheet_eV": 0.63, "rigid_work_of_separation_J_per_m2": 0.768, "spacing_between_outer_planes_A": 2.411}, "largest_force_eV_per_A": 0.017, "structure_from_learned_potential": {"cell_A": [[11.377, 0.0, 0.0], [-5.688, 9.853, 0.0], [0.0, 0.0, 31.208]], "symbols": ["Zr", "Se", "Se", "Zr", "Se", "Se", "Zr", "Se", "Se", "Zr", "Se", "Se", "Zr", "Se", "Se", "Zr", "Se", "Se", "Zr", "Se", "Se", "Zr", "Se", "Se", "Zr", "Se", "Se", "Al", "Al", "Al", "Al", "Al", "Al", "Al", "Au", "Au", "Au", "Au", "Au", "Au", "Au", "Al", "Al", "Al", "Al", "Al", "Al", "Al", "Al", "Al", "Al", "Al", "Al", "Al", "Al", "Au", "Au", "Au", "Au", "Au", "Au", "Au", "Al", "Al", "Al", "Al", "Al", "Al", "Al", "Al", "Al", "Al", "Al", "Al", "Al", "Al", "Au", "Au", "Au", "Au", "Au", "Au", "Au", "Al", "Al", "Al", "Al", "Al", "Al", "Al", "Al", "Al", "Al", "Al", "Al", "Al", "Al", "Au", "Au", "Au", "Au", "Au", "Au", "Au", "Al", "Al", "Al", "Al", "Al", "Al", "Al"], "positions_A": [[-0.265, 0.812, 22.605], [-0.26, 2.976, 24.184], [1.609, 1.863, 20.969], [-2.19, 4.063, 22.643], [-2.176, 6.25, 24.202], [-0.24, 5.089, 20.945], [-4.088, 7.328, 22.64], [-4.102, 9.541, 24.18], [-2.183, 8.304, 20.961], [3.457, 0.767, 22.601], [3.507, 2.926, 24.183], [5.331, 1.858, 20.944], [1.635, 4.012, 22.606], [1.654, 6.233, 24.146], [3.613, 5.212, 20.965], [-0.286, 7.27, 22.628], [-0.318, 9.494, 24.14], [1.61, 8.435, 21.024], [7.238, 0.806, 22.631], [7.3, 2.954, 24.208], [9.086, 1.928, 20.965], [5.408, 4.056, 22.645], [5.396, 6.248, 24.206], [7.296, 5.147, 21.055], [3.558, 7.371, 22.631], [3.493, 9.574, 24.144], [5.428, 8.501, 20.946], [0.015, -0.061, 18.637], [4.09, 1.437, 18.636], [0.756, 4.212, 18.636], [-2.407, 7.116, 18.613], [8.186, 2.721, 18.616], [4.769, 5.598, 18.613], [1.621, 8.43, 18.534], [3.21, 3.717, 17.855], [7.31, 5.145, 17.986], [4.057, 7.933, 17.829], [6.521, 0.934, 17.83], [-0.026, 6.567, 17.828], [-3.253, 9.411, 17.857], [-0.781, 2.308, 17.856], [1.621, 1.862, 17.092], [5.679, 3.284, 17.121], [2.405, 6.062, 17.104], [-0.821, 8.935, 17.106], [-1.641, 4.663, 17.122], [6.515, 7.49, 17.122], [8.967, 0.439, 17.106], [4.063, 7.976, 15.269], [-3.251, 9.384, 15.269], [-0.813, 2.346, 15.269], [7.314, 5.161, 15.269], [6.501, 0.938, 15.269], [3.251, 3.753, 15.269], [0.0, 6.568, 15.269], [1.625, 1.877, 14.497], [5.688, 3.284, 14.497], [2.438, 6.099, 14.497], [-0.813, 8.914, 14.497], [-1.625, 4.692, 14.497], [6.501, 7.507, 14.497], [8.939, 0.469, 14.497], [0.0, 0.0, 13.623], [4.063, 1.408, 13.623], [0.813, 4.223, 13.623], [-2.438, 7.038, 13.623], [8.126, 2.815, 13.623], [4.876, 5.63, 13.623], [1.625, 8.445, 13.623], [2.438, 6.099, 11.887], [6.501, 7.507, 11.887], [8.939, 0.469, 11.887], [5.688, 3.284, 11.887], [-0.813, 8.914, 11.887], [1.625, 1.877, 11.887], [-1.625, 4.692, 11.887], [0.0, 0.0, 11.033], [4.063, 1.408, 11.033], [0.813, 4.223, 11.033], [-2.438, 7.038, 11.033], [8.126, 2.815, 11.033], [4.876, 5.63, 11.033], [1.625, 8.445, 11.033], [4.063, 7.976, 10.188], [-3.251, 9.384, 10.188], [-0.813, 2.346, 10.188], [7.314, 5.161, 10.188], [6.501, 0.938, 10.188], [3.251, 3.753, 10.188], [0.0, 6.568, 10.188], [0.813, 4.223, 8.442], [4.876, 5.63, 8.442], [1.625, 8.445, 8.442], [4.063, 1.408, 8.442], [-2.438, 7.038, 8.442], [0.0, 0.0, 8.442], [8.126, 2.815, 8.442], [4.063, 7.976, 7.56], [-3.251, 9.384, 7.56], [-0.813, 2.346, 7.56], [7.314, 5.161, 7.56], [6.501, 0.938, 7.56], [3.251, 3.753, 7.56], [0.0, 6.568, 7.56], [2.438, 6.099, 7.0], [6.501, 7.507, 7.0], [8.939, 0.469, 7.0], [5.688, 3.284, 7.0], [-0.813, 8.914, 7.0], [1.625, 1.877, 7.0], [-1.625, 4.692, 7.0]]}, "structure_after_dft": {"cell_A": [[11.377, 0.0, 0.0], [-5.688, 9.853, 0.0], [0.0, 0.0, 31.208]], "symbols": ["Zr", "Se", "Se", "Zr", "Se", "Se", "Zr", "Se", "Se", "Zr", "Se", "Se", "Zr", "Se", "Se", "Zr", "Se", "Se", "Zr", "Se", "Se", "Zr", "Se", "Se", "Zr", "Se", "Se", "Al", "Al", "Al", "Al", "Al", "Al", "Al", "Au", "Au", "Au", "Au", "Au", "Au", "Au", "Al", "Al", "Al", "Al", "Al", "Al", "Al", "Al", "Al", "Al", "Al", "Al", "Al", "Al", "Au", "Au", "Au", "Au", "Au", "Au", "Au", "Al", "Al", "Al", "Al", "Al", "Al", "Al", "Al", "Al", "Al", "Al", "Al", "Al", "Al", "Au", "Au", "Au", "Au", "Au", "Au", "Au", "Al", "Al", "Al", "Al", "Al", "Al", "Al", "Al", "Al", "Al", "Al", "Al", "Al", "Al", "Au", "Au", "Au", "Au", "Au", "Au", "Au", "Al", "Al", "Al", "Al", "Al", "Al", "Al"], "positions_A": [[-0.263, 0.801, 22.609], [-0.27, 2.973, 24.169], [1.608, 1.862, 20.999], [-2.208, 4.061, 22.628], [-2.172, 6.244, 24.198], [-0.248, 5.08, 20.958], [-4.076, 7.31, 22.627], [-4.103, 9.533, 24.169], [-2.198, 8.314, 20.952], [3.462, 0.772, 22.609], [3.51, 2.934, 24.168], [5.322, 1.862, 20.958], [1.625, 4.014, 22.608], [1.653, 6.246, 24.108], [3.614, 5.193, 20.949], [-0.308, 7.266, 22.606], [-0.305, 9.486, 24.108], [1.609, 8.432, 21.001], [7.248, 0.821, 22.606], [7.292, 2.946, 24.198], [9.098, 1.934, 20.951], [5.42, 4.07, 22.626], [5.392, 6.251, 24.198], [7.297, 5.147, 21.042], [3.576, 7.353, 22.604], [3.479, 9.561, 24.108], [5.44, 8.499, 20.957], [0.002, -0.059, 18.573], [4.104, 1.436, 18.57], [0.756, 4.24, 18.569], [-2.422, 7.115, 18.57], [8.184, 2.75, 18.571], [4.79, 5.602, 18.57], [1.62, 8.44, 18.52], [3.217, 3.724, 17.816], [7.309, 5.156, 17.924], [4.052, 7.937, 17.795], [6.53, 0.945, 17.793], [-0.031, 6.586, 17.793], [-3.262, 9.416, 17.817], [-0.782, 2.328, 17.816], [1.62, 1.872, 17.12], [5.687, 3.3, 17.124], [2.4, 6.074, 17.117], [-0.819, 8.949, 17.117], [-1.649, 4.679, 17.124], [6.513, 7.49, 17.124], [8.97, 0.446, 17.117], [4.063, 7.976, 15.24], [-3.251, 9.384, 15.24], [-0.813, 2.346, 15.24], [7.314, 5.161, 15.24], [6.501, 0.938, 15.24], [3.251, 3.753, 15.24], [0.0, 6.568, 15.24], [1.625, 1.877, 14.491], [5.688, 3.284, 14.491], [2.438, 6.099, 14.491], [-0.813, 8.914, 14.491], [-1.625, 4.692, 14.491], [6.501, 7.507, 14.491], [8.939, 0.469, 14.491], [0.0, 0.0, 13.658], [4.063, 1.408, 13.658], [0.813, 4.223, 13.658], [-2.438, 7.038, 13.658], [8.126, 2.815, 13.658], [4.876, 5.63, 13.658], [1.625, 8.445, 13.658], [2.438, 6.099, 11.868], [6.501, 7.507, 11.868], [8.939, 0.469, 11.868], [5.688, 3.284, 11.868], [-0.813, 8.914, 11.868], [1.625, 1.877, 11.868], [-1.625, 4.692, 11.868], [0.0, 0.0, 11.065], [4.063, 1.408, 11.065], [0.813, 4.223, 11.065], [-2.438, 7.038, 11.065], [8.126, 2.815, 11.065], [4.876, 5.63, 11.065], [1.625, 8.445, 11.065], [4.063, 7.976, 10.237], [-3.251, 9.384, 10.237], [-0.813, 2.346, 10.237], [7.314, 5.161, 10.237], [6.501, 0.938, 10.237], [3.251, 3.753, 10.237], [0.0, 6.568, 10.237], [0.813, 4.223, 8.442], [4.876, 5.63, 8.442], [1.625, 8.445, 8.442], [4.063, 1.408, 8.442], [-2.438, 7.038, 8.442], [0.0, 0.0, 8.442], [8.126, 2.815, 8.442], [4.063, 7.976, 7.649], [-3.251, 9.384, 7.649], [-0.813, 2.346, 7.649], [7.314, 5.161, 7.649], [6.501, 0.938, 7.649], [3.251, 3.753, 7.649], [0.0, 6.568, 7.649], [2.438, 6.099, 7.008], [6.501, 7.507, 7.008], [8.939, 0.469, 7.008], [5.688, 3.284, 7.008], [-0.813, 8.914, 7.008], [1.625, 1.877, 7.008], [-1.625, 4.692, 7.008]]}}], "notes_on_the_results": {"why_null": "Values of electron_barrier_eV and hole_barrier_eV that aren't known to be sound are left out.", "notes": ["some of the sheet's atoms lie about a bond's length from the contact's, so mixed states may lie in its gap"]}, "run_times": ["starting structure from the learned potential PET-MAD, 2 runs (90 to 111 atoms): 54 to 55 s each on 16 vCPUs (AMD EPYC).", "r²SCAN+rVV10 relaxation in our DFT code (90 atoms): 913 s on 16 vCPUs (Intel Xeon).", "r²SCAN+rVV10 single point in our DFT code, 2 runs (90 to 111 atoms): 205 to 225 s each on 60 vCPUs (AMD EPYC).", "r²SCAN+rVV10 single points on the whole and its two parts in our DFT code (90 atoms): 192 s on 16 vCPUs (AMD EPYC).", "r²SCAN+rVV10 relaxation in our DFT code (111 atoms): 448 s on 60 vCPUs (AMD EPYC).", "r²SCAN+rVV10 single points on the whole and its two parts in our DFT code (111 atoms): 154 s on 60 vCPUs (AMD EPYC).", "single point in r²SCAN+rVV10, in our DFT code, 2 runs (63 to 84 atoms): 53 to 158 s each on 16 vCPUs (AMD EPYC)."]}